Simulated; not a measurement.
{"formula": "In2SiS3", "space_group": "P-1", "property": "surface energy and band edges", "of": {"face": "(1 0 0)", "termination": "In, with S at 0.82 Å beneath it as cut"}, "method": {"name": "r²SCAN+rVV10 on a slab, with HSE06 for the band edges that are marked so", "program": "dft", "known_error": "In our tests on ten faces, ionisation energies were on average 0.4 eV off in HSE06 and 0.8 in r²SCAN, and up to 1.1 and 1.7 too low (MgO), and seven faces' affinities 0.3 and 0.4 eV off on average, and up to 0.9 and 1.2; the surface energy is untested."}, "notes": ["The band edges are the crystal's own, and leave out the face's states in the gap.", "Layers, chains or molecules can stay where the learned potential left them, with forces under the limit, so the outer atoms' moves are unsure.", "The cut isn't flat, but goes round some atoms.", "The cut breaks 4.0 In–S (2.90 Å) bonds per nm², besides 8.1 In–S (3.48 to 3.52 Å) and 2.0 In–In (3.45 Å) contacts, for the two new faces together.", "The slab is bare and stoichiometric. A learned potential (PET-OMat) chose its cut and starting positions, from which r²SCAN+rVV10 relaxed it, with its middle held. A reconstruction may have been missed.", "The remaining notes are on the crystal's structure and ground state.", "The gap in r²SCAN+rVV10 is typically 20 to 30% too narrow, by our tests."], "caution": "The crystal's structure or ground state is in some doubt; see the notes after the results.", "values": {"surface_energy_J_per_m2": 0.26, "ionisation_energy_eV": 4.9, "electron_affinity_eV": 3.41, "ionisation_energy_hse06_eV": 4.99, "electron_affinity_hse06_eV": 3.19, "gap_at_face_eV": 1.38, "filled_surface_states_above_valence_top_eV": 0.11, "tensile_surface_stress_averaged_over_directions_N_per_m": 0.0, "outer_atoms_move_out_from_slab_middle_A": {"In": -0.39}}, "structure": {"cell": {"a": 6.272, "b": 6.607, "c": 8.201, "alpha": 113.68, "beta": 93.75, "gamma": 101.52}, "sites": [["In", "2i", -0.0137, 0.1159, 0.3459], ["In", "2i", 0.2857, 0.738, 0.097], ["Si", "2i", 0.4506, 0.5716, 0.6821], ["S", "2i", 0.1219, 0.517, 0.724], ["S", "2i", 0.3246, 0.2708, 0.0784], ["S", "2i", 0.4984, 0.7499, 0.5097]], "relaxed_in": "r²SCAN+rVV10", "starting_structure": "a calculated one from the Alexandria database", "slab": {"atoms": 36, "thickness_A": 18.2, "surface_cell": {"a": 6.61, "b": 8.2, "gamma": 113.7}}}, "ground_state": {"method": "r²SCAN+rVV10", "program": "dft", "energy_above_hull_meV_per_atom": 90, "magnetic_order": "none"}, "notes_on_the_results": {"notes": ["Another cut of this face gives 0.25 J/m².", "The remaining notes are on the crystal's structure and ground state.", "Another structure of this formula, one built by analogy with a form of Tl₂SiS₃, in space group P-1 too but with its atoms arranged differently, lies 6 meV per atom below the crystal."]}, "run_times": {"this_property": ["The learned potential PET-OMat, first guess at the structure, which DFT may not use (12 atoms): 16 s on 4 vCPUs (Intel Xeon).", "The learned potential PET-OMat, screening and relaxations of candidate slabs, 3 runs (at most 128 atoms): from 51 s (1 face) to 8.7 min (14 faces) on 16 vCPUs (AMD EPYC), summing to 11 min.", "r²SCAN+rVV10 relaxation in a fixed cell, 2 runs (24 atoms, 6 k-points, cell with vacuum): 49 s (5 steps) and 3.7 min (8 steps) on 4 vCPUs.", "r²SCAN+rVV10 relaxation in a fixed cell, 6 runs (6 k-points, cell with vacuum): from 16 s (24 atoms, 8 steps) to 49 s (36 atoms, 7 steps) on 16 vCPUs, summing to 2.9 min.", "r²SCAN+rVV10 single point, 10 runs: from 9 s (12 atoms, 60 k-points) to 53 s (24 atoms, 12 k-points, cell with vacuum) on 4 vCPUs, summing to 4.4 min.", "r²SCAN+rVV10 single point, 5 runs (12 k-points, cell with vacuum): from 22 s to 40 s (both of those: 36 atoms) on 16 vCPUs (Intel Xeon), summing to 2.5 min.", "r²SCAN+rVV10 single point with band energies, 5 runs: from 14 s (12 atoms, 60 k-points, bands at 1 k-point) to 46 s (36 atoms, 12 k-points, bands at 20 k-points, cell with vacuum) on 16 vCPUs, summing to 2.7 min.", "r²SCAN+rVV10 single point with band energies (12 atoms, 30 k-points, bands at 1 k-point): 13 s on 4 vCPUs (Intel Xeon).", "HSE06 single point with band energies (12 atoms, 60 k-points, bands at 7 k-points): 17 s on 32 vCPUs (AMD EPYC).", "HSE06 single point, 4 runs (24 atoms, 4 k-points, cell with vacuum): 15 to 41 s each on 16 vCPUs, summing to 1.9 min.", "Together these used 6.5 vCPU-hours.", "These runs were for 4 cuts of its faces together."]}}